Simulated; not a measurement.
{"film": "amorphous InGaZnO₄ (cooled at 3 K/ps)", "defect": "an oxygen vacancy", "method": "Plane-wave PAW DFT in VASP 6.6.1, with the potentials In_d, Ga_d_GW, Zn, O and H, at 450 eV, in a periodic amorphous cell of about 72 metal atoms, made self-consistent at the one k-point (¼, ¼, ¼). Each run begins with a rough one in PBEsol, which in a charged cell gives a BRMIX warning, as it starts from neutral atoms. Every run is a single point at a structure that r²SCAN relaxed in our DFT code, in a cell that a learned potential had quenched. A defect's structure is a minimum from a search about one site. It needn't be the lowest there, nor its charge the stable one. The cell has one defect for about 100 O, and a uniform background cancels any charge. Its O are matched to the perfect film's by the least movement, which also names any vacant site, and a distance from the defect is from the nearest of that site and its H. r²SCAN and LAK are meta-GGAs, and HSE06 is a screened hybrid. A hyperfine coupling, as ESR or ENDOR sees it, is between the cell's one unpaired electron and a nucleus, with the atoms at rest, scalar relativity and no spin–orbit coupling. It has an isotropic (Fermi contact) part and a dipolar one, and its principal values include both. The core's polarisation is included for O, and left out for the metals. The nuclear g-factors are 5.586 for ¹H, −0.758 for ¹⁷O, 1.231 for ¹¹⁵In, 1.344 for ⁶⁹Ga and 0.350 for ⁶⁷Zn, from PySCF's table. An atom's spin is that within its own sphere, so the atoms' spins add up to less than one, and H's small sphere holds only about 37% of a neutral H atom's. The spread is the share of the atoms over which the spin lies, by the participation ratio of their spins' sizes. The pattern's standard deviation is that in field of all the ESR lines together, resolved splittings included, from the couplings of all the cell's In, Ga and H, taken as those isotopes, over all directions, at a g of 2 and in a much greater field. It isn't one line's width, and where one nucleus gives most of it, ESR may see separate lines. In, Ga and Zn count as bonded to O within 2.65, 2.35 and 2.5 Å, and to H within 2.45, 2.2 and 2.25, and H to O within 1.3.", "film's_making": "The film is modelled by 8 cubic, periodic and stoichiometric cells of 168 atoms, with no surface and no hydrogen of their own. A learned potential cooled each from a melt, at 3 K/ps from 1,900 to 700 K, at no pressure. r²SCAN relaxed the cells to zero pressure, though a cube keeps a shear stress of about 1 GPa, and aged them: it put a vacancy (neutral, and +2) or a proton at each O, or a hydride beside each metal atom, relaxed, undid that and relaxed again, and kept any form that was over 0.04 eV lower with no O–O or metal–metal bond. A wider search can still find lower ones. A sputtered or ALD film isn't made so, and its structure may differ.", "known_errors": "Such a form is almost never the stable one, and many sites have none. Of about 2,100, 99% lay over the mean of the two neighbouring charges in HSE06, and a neutral H atom by 1.7 to 3.2 eV. In eight small radicals in r²SCAN, each element's largest principal values were on average within 3% of those of PySCF with all electrons. In another, whose spin lies in a p orbital of O, r²SCAN's isotropic part there was 50% too large, and HSE06's 4%. At a Zn with spin in its d shell, the core's term that is left out can exceed the isotropic coupling. In six defects' cells in r²SCAN, four k-points moved the largest isotropic coupling by at most 3%, though in three the gap closed, so a larger cell, which wasn't tried, might not hold the electron so. LAK's and HSE06's values are at r²SCAN's structure, and would differ at their own. No second code has repeated a film.", "lab_check": "Against the largest principal values at ten nuclei, of interstitial Zn in ZnSe, H in CaF₂, muonium in MgO and the radicals ZnH, GaO and InO, HSE06's median miss was 5%, with eight within 30%, which passes our bars of 15% and three quarters. r²SCAN's was 5%, and LAK's 6%. But the only Ga and In among them, in GaO and InO, were 46 and 68% too small in HSE06, 30 and 44% in r²SCAN, and 10 and 12% in LAK. We found no measured coupling of a vacancy, or in a film.", "series": "Hyperfine couplings: oxygen vacancies in amorphous InGaZnO₄ (cooled at 3 K/ps)", "cell": {"name": "cell 7, site 75", "atoms_with_no_defect": "In24 Ga24 Zn24 O96", "side_Å": 12.9, "film's_density_g/cm³": 5.88}, "charge": "+1", "metals_about_the_vacant_site_in_the_perfect_film": "In3", "atoms_within_4_Å_of_the_defect_or_described_below,_by_their_numbers_in_this_cell,_xyz_in_Å": "the vacant site: 0.00 0.00 0.00; In 15: 0.85 0.67 1.78; In 8: -1.70 1.31 0.17; In 13: 0.15 -2.06 -0.96; O 99: -2.61 -0.25 -0.98; O 84: 2.65 0.29 0.88; Zn 64: 2.58 0.36 -1.16; O 124: 1.72 2.12 -1.10; O 145: 2.05 -1.48 -1.53; O 147: -0.65 2.37 1.69; O 101: -2.37 -0.11 1.87; O 112: 0.10 -1.09 2.86; O 149: -1.67 -2.63 -0.09; O 161: -1.35 2.40 -1.55; O 150: 1.21 -2.93 0.80; Ga 28: -2.95 -1.57 0.72; Ga 31: 0.35 3.05 -1.87; O 144: -0.81 -2.10 -2.88; Ga 33: -2.52 -1.47 -2.40; Ga 42: -1.51 -0.40 3.53; Ga 38: 0.83 -2.79 2.60; In 6: -2.03 3.43 3.00", "electrons": "one more than O²⁻, OH⁻, H⁻ and H₂ need", "spin's_spread": {"r²SCAN": 0.069, "LAK": 0.067, "HSE06": 0.057}, "atom_with_the_most_spin_in_its_sphere": {"r²SCAN": "In 15", "LAK": "In 15", "HSE06": "In 15"}, "nuclei,_which_are_any_H_and_the_atoms_with_the_most_spin_or_contact_density": [{"nucleus": "¹¹⁵In of atom 15", "neighbours": "O at 2.04, 2.11, 2.20 and 2.27 Å; nearest metal In at 3.09 Å", "from_the_defect_Å": 2.08, "in_the_perfect_film": "O at 2.04, 2.06, 2.13, 2.20 and 2.31 Å; nearest metal In at 3.14 Å", "moved_from_there_Å": 0.09, "spin_in_s,_p_and_d": {"r²SCAN": "0.083 0.045 0.006", "LAK": "0.086 0.049 0.004", "HSE06": "0.097 0.046 0.008"}, "isotropic_coupling_MHz": {"r²SCAN": 2605, "LAK": 2513, "HSE06": 2753}, "principal_values_MHz": {"r²SCAN": [2551, 2556, 2708], "LAK": [2454, 2458, 2627], "HSE06": [2695, 2698, 2865]}}, {"nucleus": "¹⁷O of atom 147", "neighbours_(and_how_many_O_each_metal_has)": "Zn at 2.05 Å (4 O), In at 2.13 Å (5 O), In at 2.18 Å (5 O), In at 2.27 Å (4 O)", "from_the_defect_Å": 2.99, "in_the_perfect_film": "Zn at 2.03 Å (4 O), In at 2.16 Å (5 O), In at 2.17 Å (6 O), In at 2.31 Å (5 O)", "moved_from_there_Å": 0.07, "spin_in_s,_p_and_d": {"r²SCAN": "0.013 0.064 0.000", "LAK": "0.013 0.068 0.000", "HSE06": "0.015 0.065 0.000"}, "isotropic_coupling_MHz": {"r²SCAN": -120, "LAK": -118, "HSE06": -132}, "principal_values_MHz": {"r²SCAN": [-107, -107, -145], "LAK": [-106, -106, -142], "HSE06": [-117, -119, -159]}}, {"nucleus": "¹¹⁵In of atom 8", "neighbours": "O at 2.06, 2.13, 2.14, 2.14 and 2.31 Å; nearest metal Zn at 2.96 Å", "from_the_defect_Å": 2.16, "in_the_perfect_film": "O at 2.08, 2.09, 2.15, 2.17, 2.18 and 2.41 Å; nearest metal Zn at 2.99 Å", "moved_from_there_Å": 0.13, "spin_in_s,_p_and_d": {"r²SCAN": "0.022 0.022 0.010", "LAK": "0.022 0.024 0.010", "HSE06": "0.027 0.023 0.010"}, "isotropic_coupling_MHz": {"r²SCAN": 674, "LAK": 622, "HSE06": 744}, "principal_values_MHz": {"r²SCAN": [641, 643, 736], "LAK": [585, 588, 692], "HSE06": [709, 711, 812]}}, {"nucleus": "¹⁷O of atom 84", "neighbours_(and_how_many_O_each_metal_has)": "Ga at 1.84 Å (4 O), In at 2.04 Å (4 O), Zn at 2.05 Å (4 O)", "from_the_defect_Å": 2.81, "in_the_perfect_film": "Ga at 1.82 Å (4 O), In at 2.04 Å (5 O), Zn at 2.05 Å (4 O)", "moved_from_there_Å": 0.14, "spin_in_s,_p_and_d": {"r²SCAN": "0.006 0.046 0.000", "LAK": "0.006 0.049 0.000", "HSE06": "0.006 0.046 0.000"}, "isotropic_coupling_MHz": {"r²SCAN": -52.4, "LAK": -53.3, "HSE06": -54.2}, "principal_values_MHz": {"r²SCAN": [-43.2, -43.6, -70.2], "LAK": [-44.5, -44.8, -70.6], "HSE06": [-44.8, -45.3, -72.4]}}, {"nucleus": "¹¹⁵In of atom 13", "neighbours": "O at 2.07, 2.10, 2.11, 2.14 and 2.23 Å; nearest metal Ga at 2.93 Å", "from_the_defect_Å": 2.28, "in_the_perfect_film": "O at 2.10, 2.11, 2.15, 2.18, 2.19 and 2.26 Å; nearest metal Ga at 2.98 Å", "moved_from_there_Å": 0.18, "spin_in_s,_p_and_d": {"r²SCAN": "0.008 0.009 0.004", "LAK": "0.006 0.008 0.006", "HSE06": "0.008 0.009 0.004"}, "isotropic_coupling_MHz": {"r²SCAN": 232, "LAK": 167, "HSE06": 214}, "principal_values_MHz": {"r²SCAN": [219, 221, 257], "LAK": [154, 156, 193], "HSE06": [201, 202, 239]}}, {"nucleus": "¹¹⁵In of atom 6", "neighbours": "O at 2.04, 2.11, 2.18, 2.21 and 2.23 Å; nearest metal Zn at 3.03 Å", "from_the_defect_Å": 4.99, "in_the_perfect_film": "O at 2.05, 2.13, 2.16, 2.22 and 2.22 Å; nearest metal Zn at 2.99 Å", "moved_from_there_Å": 0.08, "spin_in_s,_p_and_d": {"r²SCAN": "0.009 0.005 0.001", "LAK": "0.008 0.005 0.001", "HSE06": "0.009 0.006 0.001"}, "isotropic_coupling_MHz": {"r²SCAN": 264, "LAK": 218, "HSE06": 247}, "principal_values_MHz": {"r²SCAN": [257, 258, 276], "LAK": [211, 212, 230], "HSE06": [240, 241, 261]}}], "ESR_pattern's_standard_deviation_mT": {"whole": {"r²SCAN": 278.7, "LAK": 267.3, "HSE06": 294.7}, "without_the_nucleus_that_adds_most": {"r²SCAN": 78.4, "LAK": 70.1, "HSE06": 83.7}}, "run_times": ["r²SCAN single point with spin, and hyperfine couplings, in VASP (167 atoms): 2,114 s on 16 vCPUs (Intel Xeon).", "LAK single point with spin, and hyperfine couplings, in VASP (167 atoms): 1,943 s on 16 vCPUs (Intel Xeon).", "HSE06 single point with spin, and hyperfine couplings, in VASP (167 atoms): 4,158 s on 32 vCPUs (AMD EPYC)."]}